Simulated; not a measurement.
{"material": "amorphous Ni₅₀B₃₅Ta₁₅", "nominal_atomic_percent": {"B": 35.0, "Ni": 50.0, "Ta": 15.0}, "how_its_cells_were_made": "The learned potential PET-MAD-S 1.6 cooled 6 melts of about 100 atoms (starting temperature 3500 to 4000 K) at 98 to 110 K/ps, with its pressure corrected to DFT's, to 45% of their starting temperature, and then to 300 K in a few ps. VASP, in r²SCAN at one k-point, without spin, then relaxed each glass's atoms and volume at 0 K. So fast a quench leaves more disorder than a real glass has, and the composition may really crystallise or unmix.", "cell": "Number 2 of 6. One cell's values scatter about the glass's.", "atoms_in_the_cell": {"B": 35, "Ni": 50, "Ta": 15}, "structure": {"method": "A learned potential's quench, relaxed in r²SCAN by VASP.", "cubic_cell_side_angstrom": 9.996, "positions_angstrom": {"B": [[1.7, 8.06, 2.66], [4.85, 1.38, 8.75], [3.35, 2.37, 8.87], [3.99, 6.8, 8.22], [1.88, 6.3, 2.74], [5.0, 6.81, 1.54], [2.31, 3.79, 8.52], [4.52, 1.79, 5.44], [5.46, 8.29, 2.62], [6.35, 5.02, 3.86], [7.13, 9.62, 5.06], [9.48, 2.95, 1.93], [7.4, 2.24, 6.71], [2.57, 9.33, 5.55], [7.97, 6.41, 3.95], [3.48, 1.73, 1.7], [1.99, 6.9, 7.47], [5.14, 6.12, 6.89], [0.29, 2.98, 6.97], [3.84, 3.6, 1.66], [9.14, 8.44, 7.45], [0.43, 9.0, 3.42], [1.28, 5.6, 1.02], [1.06, 9.77, 4.91], [9.6, 3.14, 3.81], [4.44, 7.41, 9.93], [3.39, 3.21, 4.89], [6.59, 5.31, 7.52], [9.85, 2.73, 0.16], [8.61, 8.74, 0.64], [1.59, 9.85, 8.81], [1.76, 7.27, 1.06], [7.51, 5.1, 1.17], [0.21, 7.0, 6.74], [8.88, 5.36, 8.85]], "Ni": [[8.24, 4.11, 7.16], [6.77, 6.48, 2.37], [8.29, 4.61, 2.86], [6.28, 8.31, 0.77], [7.53, 3.7, 4.82], [3.37, 5.61, 1.56], [2.18, 3.79, 0.5], [3.64, 7.97, 6.54], [6.65, 7.88, 4.24], [4.99, 0.2, 1.8], [1.2, 8.75, 7.11], [5.01, 9.16, 8.82], [5.57, 4.67, 1.28], [8.09, 0.17, 6.83], [8.33, 6.57, 7.42], [2.73, 8.19, 9.17], [1.34, 1.86, 8.89], [2.6, 1.26, 5.01], [1.24, 1.89, 1.42], [0.77, 4.45, 2.73], [7.49, 2.99, 0.95], [4.47, 4.29, 3.51], [4.95, 2.41, 0.41], [1.14, 5.12, 6.89], [8.98, 1.07, 1.01], [9.41, 4.74, 0.72], [0.74, 1.01, 6.66], [8.12, 2.02, 3.07], [2.65, 0.24, 2.78], [2.39, 5.05, 4.34], [7.62, 8.57, 8.73], [9.61, 9.83, 8.86], [2.4, 5.73, 9.08], [3.54, 8.15, 1.75], [2.64, 2.82, 3.09], [8.86, 2.05, 8.35], [0.38, 1.08, 3.57], [5.74, 0.86, 7.02], [1.15, 3.18, 5.12], [7.99, 6.72, 0.19], [6.89, 5.97, 5.61], [6.45, 2.68, 8.38], [6.65, 1.47, 4.96], [9.04, 2.14, 5.55], [2.97, 3.03, 6.85], [7.13, 4.63, 9.33], [5.97, 6.79, 8.79], [0.3, 4.02, 8.7], [3.12, 0.55, 0.12], [3.35, 5.55, 6.5]], "Ta": [[5.44, 3.82, 6.05], [6.21, 8.29, 6.73], [9.59, 7.04, 2.3], [0.23, 7.22, 9.25], [4.59, 4.45, 8.75], [6.88, 0.64, 9.83], [3.29, 0.5, 7.36], [7.71, 9.6, 2.7], [1.67, 7.41, 4.84], [4.72, 9.64, 4.52], [9.01, 8.27, 5.13], [9.57, 5.25, 5.09], [0.91, 9.45, 1.06], [4.49, 6.64, 4.14], [5.72, 2.3, 2.85]]}}, "density": {"method": "The volume that VASP's r²SCAN gave after the learned potential's quench.", "known_error": "Against 31 measured amorphous metals it was 3% high on average, and its root-mean-square error in a change was 9%.", "g_per_cm3": 10.0}, "resistivity": {"method": "Calculated by the Kubo–Greenwood formula, in r²SCAN without spin, by our plane-wave PAW DFT code, at 500 eV on a shifted 3×3×3 mesh. The formula's delta function is broadened to a half-width of 0.1 eV at 1/e of its height. The conductivity is averaged over the axes. The structure is VASP's relaxed one, with no thermal motion, so the temperature enters only by the Fermi function. Spin–orbit coupling, localisation beyond the cell, and a real sample's impurities, voids and surfaces are left out.", "known_error": "It narrowly missed our bar on 93 measured amorphous metals with under 40% of Mn, Fe and Co. It was about 10% low on average, and the root-mean-square error of the logarithm was 26% (32% among films), against 53% for one constant. By a split made afterwards, the 71 that are based on transition metals give 21% against 28%, with 83% of clearly different pairs in the right order, where our bar is 85%. All ten that measure over 300 µΩ cm came out at 0.4 to 0.7 of that. Only one of the 93 held nitrogen, and none was a boride or phosphide of an early transition metal.", "at_300_k_microohm_cm": 185.0, "at_other_broadenings_microohm_cm": {"0.05 eV": 196.0, "0.2 eV": 174.0, "0.4 eV": 169.0}, "notes_on_the_results": {"cautions": ["Among the checked alloys that were calculated at 100 to 200 µΩ cm, one constant did as well as this method (22%), so a small difference from another such alloy may not be real."]}}, "density_of_states": {"method": "Our sums over the same levels, in r²SCAN without spin, by our plane-wave PAW DFT code, each broadened by exp(−x²/s²) with s = 0.15 eV, and counting both spins.", "known_error": "It wasn't checked against measurements. A measured Sommerfeld coefficient is larger than the bare one, by the electrons' coupling to vibrations and spins.", "at_the_fermi_level_per_ev_and_atom": 0.51}, "run_times": ["r²SCAN ground state and Kubo–Greenwood sums in our DFT code (100 atoms): 154 s on 16 vCPUs (AMD EPYC)."]}